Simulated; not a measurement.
{"formula": "KCeCoF6", "space_group": "P-31c", "property": "effective masses", "method": {"name": "r²SCAN+U without spin–orbit coupling or phonons, as the bare bands' conductivity masses, averaged over each edge's carriers at 300 K", "program": "The DFT code and BoltzTraP2 26.3.1"}, "notes": ["A carrier's mass is the harmonic mean over directions.", "The distance to the next band is the least at one k-point, among the states within 0.1 eV of the edge.", "A density-of-states mass is that of one band with both spins which would hold as many carriers.", "The moments are held in their order, which a real crystal may have lost at 300 K. Another order, even of nearly the same energy, can halve or double a heavy mass.", "Values are capped at 50 mₑ. A heavier mass is only rough, and the interpolation's noise can make it far too light.", "These masses can depend strongly on the U, and with the same U two codes differed by a quarter in one of our tests. Real carriers in such a crystal may hop as small polarons, which are left out.", "The remaining notes are on the crystal's structure and ground state.", "In our tests on five chlorides and bromides, the gap in r²SCAN with a U was up to 1.5 eV too narrow. We have tested no fluoride, whose gap may be several eV too narrow.", "r²SCAN+U can choose the wrong magnetic order, or give one to a crystal that really has none."], "caution": "Some of these results are doubtful; see the notes after them.", "structure": {"cell": {"a": 5.913, "c": 10.513}, "sites": [["K", "2b", 0, 0, 0], ["Ce", "2c", "1/3", "2/3", 0.25], ["Co", "2d", "2/3", "1/3", 0.25], ["F", "12i", 0.0325, 0.3818, 0.6449]], "relaxed_in": "r²SCAN+U (U = 1 eV on Ce and 2.3 eV on Co)", "starting_structure": "a calculated one from the Alexandria database"}, "values": {"electron_mass_mₑ": "over 50", "electron_masses_by_direction_mₑ": {"in the ab plane": "over 50", "along c": "over 50"}, "electron_density_of_states_mass_mₑ": 35, "effective_density_of_conduction_states_at_300_K_per_cm3": 5.1e+21, "conduction_bottom_at": "M", "distance_to_the_next_conduction_band_of_its_spin_eV": 0.0, "distance_to_the_conduction_bottom_of_the_other_spin_eV": 0.12, "hole_mass_mₑ": "over 50", "hole_masses_by_direction_mₑ": {"in the ab plane": "over 50", "along c": "over 50"}, "hole_density_of_states_mass_mₑ": 37, "effective_density_of_valence_states_at_300_K_per_cm3": 5.6e+21, "valence_top_at": "M", "distance_to_the_next_valence_band_of_its_spin_eV": 0.0, "distance_to_the_valence_top_of_the_other_spin_eV": 1.93}, "ground_state": {"method": "r²SCAN+U", "program": "dft", "energy_above_hull_meV_per_atom": 136, "magnetic_order": "ferromagnetic", "kind_of_order_is_decided_in_this_method": false}, "notes_on_the_results": {"notes": ["Electrons, whose edge lies at M: 1400 mₑ in the ab plane and 1100 along c, with a harmonic mean of 1300. Their density-of-states mass, that of one band with both spins which would hold as many carriers as all their valleys do, is 34.6 mₑ. At the edge's own wavevector, the next band of its spin lies 0.01 eV higher. Among the states within 0.1 eV of the edge, that vertical distance falls to zero. The other spin's edge lies about 0.12 eV higher.", "Holes, whose edge lies at M: 1800 mₑ in the ab plane and 8100 along c, with a harmonic mean of 2400. Their density-of-states mass, that of one band with both spins which would hold as many carriers as all their valleys do, is 36.6 mₑ. Two bands of one spin meet at the edge, to within 5 meV. The other spin's edge lies about 1.93 eV lower.", "The gap of these bands, 2.16 eV, is well under HSE06's, 4.14, but HSE06 can overstate the gaps of such compounds, so either may be the nearer.", "The conduction band may be cerium's 4f, which r²SCAN misplaces.", "The remaining notes are on the crystal's structure and ground state.", "The magnetic order is undecided, since the lowest states are too close to rank with confidence."], "on_the_method": {"known_error": "We have no test on magnets or on bands as narrow as its electrons' and holes', whose masses depend strongly on the functional and the U, and whose real carriers often hop as small polarons."}}, "run_times": {"this_property": ["r²SCAN+U single point with band energies, 5 runs (18 atoms, 150 k-points, spin-polarised): from 35 s (bands at 1 k-point) to 2.3 min (bands at 320 k-points) on 16 vCPUs (Intel Xeon), summing to 6.5 min.", "BoltzTraP2, band interpolation and Boltzmann transport (18 atoms, 11 bands, 28 irreducible k-points): 5 s on 4 vCPUs (AMD EPYC).", "Together these used 1.7 vCPU-hours."]}}